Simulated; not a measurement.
{"series": "Core levels after adsorption of iPrOH on monoclinic ZrO₂(-111)", "what_changes": "how the surface is ended", "about": "These values are gathered from the members' own records, and the series may have further members that aren't given here. A pair of members is compared in the methods that have both. The methods disagree on it if two put it in opposite orders, each by more than any stated margin, and it's otherwise too close to tell if one is within that margin. Signs are counted likewise. A percentage is null where the mean size is within the margin. Agreement between methods doesn't show that they're right.", "quantities": [{"quantity": "O 1s binding energy from the clean face's vacuum level, in eV", "methods_and_checks": ["Plane-wave PAW DFT in VASP 6.6.1, as the difference of total energies with and without a core hole, corrected on a surface for the hole's periodic images. Each functional takes the same structure, which r²SCAN+rVV10 in our DFT code relaxed, mostly from a learned potential's proposal. Each element's binding energies are tied to one measured line, so the functionals' agreement on their size shows little, and it's their changes between members that test them. The runs have a frozen core, and on our test molecules r²SCAN's 2p shifts of Al, Si, P and S were on average 6 to 7% larger than all-electron PySCF's, by up to 0.6 eV, and some metals' were off by as large a share or more. A small shift whose initial- and final-state parts nearly cancel can be off by a larger one. A member with unlike atoms of an element gives the sort that its note names. Unless the quantity names an element, that atom can be of another element from one member to the next, as the one that binds comes first. Outside metals each face has its own zero, its vacuum level, so a change of binding energy between faces includes that of their potentials, and spectra wouldn't show it as it stands. Members can differ in their site and coverage, and their own records have the known errors."], "members": [{"member": "bare monoclinic ZrO₂(-111)", "note": "1s of O in iPrOH, bonded to H and C, and to Zr of the surface; its sort is unchecked against measurements", "r²SCAN": 537.56, "HSE06": 537.57, "PBEsol": 537.61}, {"member": "hydroxylated monoclinic ZrO₂(-111), with 4.5 bridging OH per nm²", "note": "1s of O in iPrOH, bonded to H and C, and to Zr of the surface; its sort is unchecked against measurements", "r²SCAN": 537.05, "HSE06": 537.05, "PBEsol": 537.1}], "agreement": {"margin": 0.1, "all methods": {"on_each_member's_sign": {"agree": 2, "disagree": 0}, "on_each_pair's_order": {"agree": 1, "disagree": 0}}, "HSE06 against r²SCAN": {"on_each_member's_sign": {"agree": 2, "disagree": 0}, "on_each_pair's_order": {"agree": 1, "disagree": 0}, "mean_difference": 0.005, "mean_absolute_difference_as_percent_of_the_mean_size": 0.0, "mean_absolute_difference_in_changes_between_members_as_percent_of_their_mean_size": 2.0}, "PBEsol against r²SCAN": {"on_each_member's_sign": {"agree": 2, "disagree": 0}, "on_each_pair's_order": {"agree": 1, "disagree": 0}, "mean_difference": 0.05, "mean_absolute_difference_as_percent_of_the_mean_size": 0.0, "mean_absolute_difference_in_changes_between_members_as_percent_of_their_mean_size": 0.0}}}, {"quantity": "shift from free iPrOH's O bonded to H and C, in eV", "methods_and_checks": ["Plane-wave PAW DFT in VASP 6.6.1, as the difference of total energies with and without a core hole, corrected on a surface for the hole's periodic images. Each functional takes the same structure, which r²SCAN+rVV10 in our DFT code relaxed, mostly from a learned potential's proposal. Each element's binding energies are tied to one measured line, so the functionals' agreement on their size shows little, and it's their changes between members that test them. The runs have a frozen core, and on our test molecules r²SCAN's 2p shifts of Al, Si, P and S were on average 6 to 7% larger than all-electron PySCF's, by up to 0.6 eV, and some metals' were off by as large a share or more. A small shift whose initial- and final-state parts nearly cancel can be off by a larger one. A member with unlike atoms of an element gives the sort that its note names. Unless the quantity names an element, that atom can be of another element from one member to the next, as the one that binds comes first. Outside metals each face has its own zero, its vacuum level, so a change of binding energy between faces includes that of their potentials, and spectra wouldn't show it as it stands. Members can differ in their site and coverage, and their own records have the known errors."], "members": [{"member": "bare monoclinic ZrO₂(-111)", "note": "1s of O in iPrOH, bonded to H and C, and to Zr of the surface; counted from free iPrOH's O bonded to H and C; its sort is unchecked against measurements", "r²SCAN": -0.94, "HSE06": -0.93, "PBEsol": -0.96}, {"member": "hydroxylated monoclinic ZrO₂(-111), with 4.5 bridging OH per nm²", "note": "1s of O in iPrOH, bonded to H and C, and to Zr of the surface; counted from free iPrOH's O bonded to H and C; its sort is unchecked against measurements", "r²SCAN": -1.44, "HSE06": -1.45, "PBEsol": -1.47}], "agreement": {"margin": 0.1, "all methods": {"on_each_member's_sign": {"agree": 2, "disagree": 0}, "on_each_pair's_order": {"agree": 1, "disagree": 0}}, "HSE06 against r²SCAN": {"on_each_member's_sign": {"agree": 2, "disagree": 0}, "on_each_pair's_order": {"agree": 1, "disagree": 0}, "mean_difference": 0.0, "mean_absolute_difference_as_percent_of_the_mean_size": 0.8, "mean_absolute_difference_in_changes_between_members_as_percent_of_their_mean_size": 4.0}, "PBEsol against r²SCAN": {"on_each_member's_sign": {"agree": 2, "disagree": 0}, "on_each_pair's_order": {"agree": 1, "disagree": 0}, "mean_difference": -0.025, "mean_absolute_difference_as_percent_of_the_mean_size": 2.1, "mean_absolute_difference_in_changes_between_members_as_percent_of_their_mean_size": 2.0}}}, {"quantity": "C 1s binding energy from the clean face's vacuum level, in eV", "methods_and_checks": ["Plane-wave PAW DFT in VASP 6.6.1, as the difference of total energies with and without a core hole, corrected on a surface for the hole's periodic images. Each functional takes the same structure, which r²SCAN+rVV10 in our DFT code relaxed, mostly from a learned potential's proposal. Each element's binding energies are tied to one measured line, so the functionals' agreement on their size shows little, and it's their changes between members that test them. The runs have a frozen core, and on our test molecules r²SCAN's 2p shifts of Al, Si, P and S were on average 6 to 7% larger than all-electron PySCF's, by up to 0.6 eV, and some metals' were off by as large a share or more. A small shift whose initial- and final-state parts nearly cancel can be off by a larger one. A member with unlike atoms of an element gives the sort that its note names. Unless the quantity names an element, that atom can be of another element from one member to the next, as the one that binds comes first. Outside metals each face has its own zero, its vacuum level, so a change of binding energy between faces includes that of their potentials, and spectra wouldn't show it as it stands. Members can differ in their site and coverage, and their own records have the known errors."], "members": [{"member": "bare monoclinic ZrO₂(-111)", "note": "1s of C in iPrOH, bonded to H, O and 2 C; its sort is unchecked against measurements", "r²SCAN": 291.79, "HSE06": 291.88, "PBEsol": 291.78}, {"member": "hydroxylated monoclinic ZrO₂(-111), with 4.5 bridging OH per nm²", "note": "1s of C in iPrOH, bonded to H, O and 2 C; its sort is unchecked against measurements", "r²SCAN": 291.37, "HSE06": 291.44, "PBEsol": 291.35}], "agreement": {"margin": 0.1, "all methods": {"on_each_member's_sign": {"agree": 2, "disagree": 0}, "on_each_pair's_order": {"agree": 1, "disagree": 0}}, "HSE06 against r²SCAN": {"on_each_member's_sign": {"agree": 2, "disagree": 0}, "on_each_pair's_order": {"agree": 1, "disagree": 0}, "mean_difference": 0.08, "mean_absolute_difference_as_percent_of_the_mean_size": 0.0, "mean_absolute_difference_in_changes_between_members_as_percent_of_their_mean_size": 4.8}, "PBEsol against r²SCAN": {"on_each_member's_sign": {"agree": 2, "disagree": 0}, "on_each_pair's_order": {"agree": 1, "disagree": 0}, "mean_difference": -0.015, "mean_absolute_difference_as_percent_of_the_mean_size": 0.0, "mean_absolute_difference_in_changes_between_members_as_percent_of_their_mean_size": 2.4}}}, {"quantity": "shift from free iPrOH's C bonded to H, O and 2 C, in eV", "methods_and_checks": ["Plane-wave PAW DFT in VASP 6.6.1, as the difference of total energies with and without a core hole, corrected on a surface for the hole's periodic images. Each functional takes the same structure, which r²SCAN+rVV10 in our DFT code relaxed, mostly from a learned potential's proposal. Each element's binding energies are tied to one measured line, so the functionals' agreement on their size shows little, and it's their changes between members that test them. The runs have a frozen core, and on our test molecules r²SCAN's 2p shifts of Al, Si, P and S were on average 6 to 7% larger than all-electron PySCF's, by up to 0.6 eV, and some metals' were off by as large a share or more. A small shift whose initial- and final-state parts nearly cancel can be off by a larger one. A member with unlike atoms of an element gives the sort that its note names. Unless the quantity names an element, that atom can be of another element from one member to the next, as the one that binds comes first. Outside metals each face has its own zero, its vacuum level, so a change of binding energy between faces includes that of their potentials, and spectra wouldn't show it as it stands. Members can differ in their site and coverage, and their own records have the known errors."], "members": [{"member": "bare monoclinic ZrO₂(-111)", "note": "1s of C in iPrOH, bonded to H, O and 2 C; counted from free iPrOH's C bonded to H, O and 2 C; its sort is unchecked against measurements", "r²SCAN": -0.46, "HSE06": -0.43, "PBEsol": -0.52}, {"member": "hydroxylated monoclinic ZrO₂(-111), with 4.5 bridging OH per nm²", "note": "1s of C in iPrOH, bonded to H, O and 2 C; counted from free iPrOH's C bonded to H, O and 2 C; its sort is unchecked against measurements", "r²SCAN": -0.89, "HSE06": -0.87, "PBEsol": -0.95}], "agreement": {"margin": 0.1, "all methods": {"on_each_member's_sign": {"agree": 2, "disagree": 0}, "on_each_pair's_order": {"agree": 1, "disagree": 0}}, "HSE06 against r²SCAN": {"on_each_member's_sign": {"agree": 2, "disagree": 0}, "on_each_pair's_order": {"agree": 1, "disagree": 0}, "mean_difference": 0.025, "mean_absolute_difference_as_percent_of_the_mean_size": 3.7, "mean_absolute_difference_in_changes_between_members_as_percent_of_their_mean_size": 2.3}, "PBEsol against r²SCAN": {"on_each_member's_sign": {"agree": 2, "disagree": 0}, "on_each_pair's_order": {"agree": 1, "disagree": 0}, "mean_difference": -0.06, "mean_absolute_difference_as_percent_of_the_mean_size": 8.9, "mean_absolute_difference_in_changes_between_members_as_percent_of_their_mean_size": 0.0}}}, {"quantity": "shift from free iPrOH's C bonded to 3 H and C, in eV", "methods_and_checks": ["Plane-wave PAW DFT in VASP 6.6.1, as the difference of total energies with and without a core hole, corrected on a surface for the hole's periodic images. Each functional takes the same structure, which r²SCAN+rVV10 in our DFT code relaxed, mostly from a learned potential's proposal. Each element's binding energies are tied to one measured line, so the functionals' agreement on their size shows little, and it's their changes between members that test them. The runs have a frozen core, and on our test molecules r²SCAN's 2p shifts of Al, Si, P and S were on average 6 to 7% larger than all-electron PySCF's, by up to 0.6 eV, and some metals' were off by as large a share or more. A small shift whose initial- and final-state parts nearly cancel can be off by a larger one. A member with unlike atoms of an element gives the sort that its note names. Unless the quantity names an element, that atom can be of another element from one member to the next, as the one that binds comes first. Outside metals each face has its own zero, its vacuum level, so a change of binding energy between faces includes that of their potentials, and spectra wouldn't show it as it stands. Members can differ in their site and coverage, and their own records have the known errors."], "members": [{"member": "bare monoclinic ZrO₂(-111)", "note": "1s of C in iPrOH, bonded to 3 H and C; counted from free iPrOH's C bonded to 3 H and C (the mean of 2 such atoms, at 290.64 eV in r²SCAN, which lie from 290.56 to 290.73); its sort is unchecked against measurements", "r²SCAN": -0.37, "HSE06": -0.36, "PBEsol": -0.42}, {"member": "hydroxylated monoclinic ZrO₂(-111), with 4.5 bridging OH per nm²", "note": "1s of C in iPrOH, bonded to 3 H and C; counted from free iPrOH's C bonded to 3 H and C (the mean of 2 such atoms, at 290.64 eV in r²SCAN, which lie from 290.56 to 290.73); its sort is unchecked against measurements", "r²SCAN": -0.8, "HSE06": -0.79, "PBEsol": -0.86}], "agreement": {"margin": 0.1, "all methods": {"on_each_member's_sign": {"agree": 2, "disagree": 0}, "on_each_pair's_order": {"agree": 1, "disagree": 0}}, "HSE06 against r²SCAN": {"on_each_member's_sign": {"agree": 2, "disagree": 0}, "on_each_pair's_order": {"agree": 1, "disagree": 0}, "mean_difference": 0.01, "mean_absolute_difference_as_percent_of_the_mean_size": 1.7, "mean_absolute_difference_in_changes_between_members_as_percent_of_their_mean_size": 0.0}, "PBEsol against r²SCAN": {"on_each_member's_sign": {"agree": 2, "disagree": 0}, "on_each_pair's_order": {"agree": 1, "disagree": 0}, "mean_difference": -0.055, "mean_absolute_difference_as_percent_of_the_mean_size": 9.4, "mean_absolute_difference_in_changes_between_members_as_percent_of_their_mean_size": 2.3}}}, {"quantity": "shift from the substrate's own line, of a surface atom that the species has changed, in eV", "methods_and_checks": ["Plane-wave PAW DFT in VASP 6.6.1, as the difference of total energies with and without a core hole, corrected on a surface for the hole's periodic images. Each functional takes the same structure, which r²SCAN+rVV10 in our DFT code relaxed, mostly from a learned potential's proposal. Each element's binding energies are tied to one measured line, so the functionals' agreement on their size shows little, and it's their changes between members that test them. The runs have a frozen core, and on our test molecules r²SCAN's 2p shifts of Al, Si, P and S were on average 6 to 7% larger than all-electron PySCF's, by up to 0.6 eV, and some metals' were off by as large a share or more. A small shift whose initial- and final-state parts nearly cancel can be off by a larger one. A member with unlike atoms of an element gives the sort that its note names. Unless the quantity names an element, that atom can be of another element from one member to the next, as the one that binds comes first. Outside metals each face has its own zero, its vacuum level, so a change of binding energy between faces includes that of their potentials, and spectra wouldn't show it as it stands. Members can differ in their site and coverage, and their own records have the known errors."], "members": [{"member": "bare monoclinic ZrO₂(-111)", "note": "3d5/2 of surface Zr bonded to 6 O, and to O of the species; its sort is unchecked against measurements", "r²SCAN": 0.04, "HSE06": 0.06, "PBEsol": 0.03}, {"member": "hydroxylated monoclinic ZrO₂(-111), with 4.5 bridging OH per nm²", "note": "3d5/2 of surface Zr bonded to 6 O, and to O of the species; its sort is unchecked against measurements", "r²SCAN": 0.05, "HSE06": 0.07, "PBEsol": 0.05}], "agreement": {"margin": 0.1, "all methods": {"on_each_member's_sign": {"agree": 0, "disagree": 0, "too_close_to_tell": 2}, "on_each_pair's_order": {"agree": 0, "disagree": 0, "too_close_to_tell": 1}}, "HSE06 against r²SCAN": {"on_each_member's_sign": {"agree": 0, "disagree": 0, "too_close_to_tell": 2}, "on_each_pair's_order": {"agree": 0, "disagree": 0, "too_close_to_tell": 1}, "mean_difference": 0.02, "mean_absolute_difference_as_percent_of_the_mean_size": null, "mean_absolute_difference_in_changes_between_members_as_percent_of_their_mean_size": null}, "PBEsol against r²SCAN": {"on_each_member's_sign": {"agree": 0, "disagree": 0, "too_close_to_tell": 2}, "on_each_pair's_order": {"agree": 0, "disagree": 0, "too_close_to_tell": 1}, "mean_difference": -0.005, "mean_absolute_difference_as_percent_of_the_mean_size": null, "mean_absolute_difference_in_changes_between_members_as_percent_of_their_mean_size": null}}}]}